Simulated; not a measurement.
{"material": "amorphous SiO₂/largely crystalline HfO₂ with an oxide layer of 50% Al and 50% Mg, at 3.6×10¹⁴ cations/cm²", "family": "thinner and thicker dipole layers between amorphous silica and largely crystalline hafnia", "design": {"dopant": "Mg", "codopant": "Al", "share": 50, "cations": 4}, "added_cations_1e14_per_cm2": {"Al": 1.81, "Mg": 1.81}, "method": "Learned potentials made this structure. NEP89 quenched the two films, and PET-MAD relaxed them, and then, with every mass set to 25 u, melted the middle of the stack at 5000 K, held it at 3200 K for 4.5 ps, cooled it to 1400 K in 9 ps and then to 100 K, and relaxed it. r²SCAN at 500 eV (PAW, Γ point, dipole correction) then relaxed it for up to 12 steps, towards 0.12 eV/Å. Atoms tagged 0 stayed where the potentials put them, and those tagged 2 moved as one body. The undoped stacks' and crystalline oxides' values were calculated beforehand in the DFT code, with the same PAW files. A threshold shift is the vacuum step of a blank, which is the same stack with a layer of HfO₂, less this stack's. The blank's layer has as many cations as this one. What HSE06 adds to the blank is taken from a blank with eight. No cell was tested for whether bonds still join the silica to the hafnia.", "check_against_measurements": "At this dose the method failed its check. With La, Al and Y, mean shifts from the blank were 0.165 V off, where predicting no shift gives 0.166, though the three came out in the measured order. From the stack with no layer, which wasn't the check's zero, they were 0.05 V off. The measured values were interpolated or scaled from other doses, and the other elements and quantities are unchecked at this one. Measured with Al alone, in other stacks: +40 mV for each 10¹⁴/cm² (Suarez-Segovia et al., IEEE Electron Device Letters), and +0.12 V for 0.56 nm of its oxide (Zheng et al., IEEE Transactions on Electron Devices, 2022). Measured with Mg alone, in other stacks: −0.2 V (Ritzenthaler et al., ICICDT 2015) and −0.5 V (Sato et al., VLSI Symposium 2008), both at unknown doses.", "limits": "There is no silicon channel, gate metal or fixed charge, and the layer was put at the interface by hand. The potentials have no explicit long-range electrostatics. PET-MAD's energies favour large dipoles more than r²SCAN's do, so it probably exaggerates differences between layers. The slab's free faces can set its gap. The melt's height is fixed by an assumed volume for each oxide, which the added thickness mostly repeats.", "note": "This is one small glass. Its step scatters from glass to glass by 0.6 to 1.2 V, depending on the layer, so only the mean of many is a prediction. A state's shares are as the DFT code divides it among the atoms, and another division would give other shares.", "zero_of_the_shifts": "The blank only adds HfO₂ to HfO₂, which should shift nothing, yet its vacuum step lies 0.21 ± 0.05 V from that of the stack with no layer, for an unknown cause. So the zero of these shifts is unsure by about that much, and those from the blank were mostly more negative than the measured ones. This layer's mean shift is negative from the blank and positive from the stack with no layer, so the calculation doesn't show which way it moves a threshold.", "threshold_shift_of_all_cells_V": {"mean": -0.054, "standard_error": 0.075, "cells": 126, "mean_from_the_stack_with_no_layer": 0.156}, "r2SCAN": {"vacuum_step_hafnia_less_silica_eV": -0.456, "slab_gap_eV": 4.306, "highest_filled_state_shares": {"Si": 0.0, "O": 0.96, "Hf": 0.04, "Al": 0.0, "Mg": 0.0}, "lowest_empty_state_shares": {"Si": 0.0, "O": 0.47, "Hf": 0.53, "Al": 0.0, "Mg": 0.0}, "threshold_shift_V": -1.257, "largest_force_left_eV_per_angstrom": 0.06, "dopants": {"Al": {"effective_coordination_number": 3.95, "oxygen_bond_angstrom": 1.777, "share_of_its_oxygens_on_Si": 0.12, "share_of_its_oxygens_on_Hf": 0.88}, "Mg": {"effective_coordination_number": 3.83, "oxygen_bond_angstrom": 2.023, "share_of_its_oxygens_on_Si": 0.78, "share_of_its_oxygens_on_Hf": 0.33}}, "Si_O_Si_bridges": 41, "oxygens_on_one_Si": 14, "O_O_bonds": 0}, "structure_from_the_learned_potentials": {"cell_angstrom": [10.5, 10.5, 28.0], "elements": "Si O Si O O O O Si Si Si O Si Si O O O O O Si O O O Si Si O O Si O O Si Si O Si O O O O O Si O O Si O O O O O Si Si O O O O Si Si O O O O O O Si Si O O O O Si O Si O O O Hf Hf O Hf Hf O Hf Hf O O O O O O O O O Hf Hf Hf O O O O O O O Hf Hf Hf Hf O O O O Hf O O O Hf O O Hf O O O O O Hf O O O O O Hf O O O O Hf O Hf Hf Hf Hf O O O O O Hf O O Al Al O O Mg Mg O", "tags": "111110010000110110011101010101100001001110000101001011000001110010111011222111211211211111222111121211121212111112122212112122121112111112111221111111111", "positions_angstrom": [[6.64, 5.576, 9.828], [8.066, 8.585, 11.03], [1.399, 4.226, 10.737], [4.068, 9.946, 11.66], [5.958, 8.216, 12.443], [4.228, 0.771, 6.164], [3.615, 0.023, 8.518], [0.765, 6.875, 10.086], [8.544, 1.323, 6.28], [1.654, 8.799, 6.784], [7.317, 7.693, 6.261], [6.32, 3.353, 6.316], [6.576, 6.081, 15.816], [7.022, 3.998, 9.759], [10.498, 6.438, 8.705], [9.474, 2.185, 11.953], [5.089, 2.232, 10.16], [3.289, 8.769, 6.615], [4.272, 9.977, 7.134], [7.226, 6.166, 11.215], [9.589, 9.96, 12.615], [5.582, 3.875, 12.325], [1.027, 1.058, 5.995], [6.413, 2.493, 9.376], [3.034, 5.487, 8.181], [7.281, 1.036, 9.808], [7.544, 6.204, 6.904], [2.402, 7.098, 10.011], [8.376, 9.32, 8.144], [4.692, 9.081, 12.956], [6.504, 0.672, 14.408], [3.107, 3.1, 7.29], [0.102, 6.146, 7.125], [7.594, 2.522, 5.731], [7.888, 10.376, 5.864], [5.244, 10.337, 13.858], [9.104, 5.886, 6.597], [1.35, 9.315, 8.326], [2.714, 0.514, 11.772], [9.706, 10.385, 10.089], [0.196, 8.12, 10.907], [2.081, 4.222, 7.825], [1.308, 1.248, 7.601], [0.946, 4.78, 6.818], [2.177, 1.953, 5.217], [3.597, 1.83, 12.219], [8.712, 1.345, 7.924], [7.396, 7.519, 12.109], [7.343, 9.203, 6.864], [6.665, 4.953, 6.323], [8.486, 7.349, 13.283], [1.139, 9.95, 5.737], [3.615, 8.276, 13.758], [3.478, 5.918, 9.672], [8.544, 0.18, 9.048], [5.803, 9.532, 7.256], [6.145, 2.661, 7.794], [0.892, 7.412, 6.476], [7.179, 6.339, 8.482], [1.384, 3.39, 12.106], [1.311, 3.7, 9.206], [9.545, 9.189, 11.173], [2.012, 0.276, 8.712], [4.918, 3.121, 5.479], [0.498, 5.54, 10.988], [10.025, 1.533, 5.635], [1.974, 0.659, 10.293], [8.97, 0.982, 12.852], [6.136, 2.204, 14.797], [3.613, 2.255, 5.99], [5.046, 6.041, 9.853], [7.239, 0.036, 15.652], [1.983, 9.519, 20.934], [8.989, 7.848, 22.064], [0.25, 5.411, 20.456], [6.382, 5.982, 14.205], [9.004, 2.497, 19.835], [6.677, 4.057, 13.929], [8.999, 4.422, 20.962], [5.213, 7.559, 18.286], [3.974, 0.124, 17.81], [7.24, 6.603, 22.192], [7.268, 3.534, 19.38], [7.222, 0.986, 19.668], [5.488, 1.456, 21.638], [3.987, 3.651, 14.563], [9.021, 1.495, 17.844], [1.361, 2.736, 15.042], [0.785, 7.847, 13.987], [3.808, 0.908, 19.627], [3.73, 0.12, 21.471], [7.232, 0.12, 21.483], [5.487, 7.856, 22.058], [5.734, 9.572, 18.021], [3.771, 3.424, 19.494], [2.362, 6.579, 15.982], [3.671, 6.212, 18.545], [3.742, 9.042, 22.774], [7.314, 0.844, 12.941], [8.99, 1.452, 21.654], [0.051, 10.491, 17.846], [10.35, 3.152, 13.606], [4.793, 2.988, 16.344], [3.75, 5.415, 20.454], [0.604, 8.744, 18.554], [1.989, 1.456, 21.636], [8.138, 6.476, 16.144], [1.978, 6.949, 20.258], [9.763, 6.701, 14.735], [3.691, 1.138, 16.061], [0.876, 0.01, 15.977], [8.59, 4.074, 13.769], [1.979, 2.496, 19.828], [5.5, 4.428, 20.951], [3.137, 3.822, 16.956], [0.229, 0.118, 21.481], [5.48, 6.948, 20.252], [3.74, 6.601, 22.195], [1.889, 1.31, 17.897], [0.235, 9.038, 22.783], [2.762, 5.547, 13.538], [7.353, 0.345, 17.645], [7.229, 9.041, 22.783], [0.201, 6.019, 18.502], [1.999, 4.426, 20.953], [0.24, 6.597, 22.201], [5.512, 7.088, 16.424], [7.255, 5.412, 20.454], [0.254, 3.451, 19.417], [7.18, 6.492, 18.564], [9.615, 1.351, 14.29], [5.489, 9.521, 20.922], [3.665, 3.798, 12.594], [8.66, 9.327, 17.865], [2.271, 4.622, 15.358], [9.062, 7.304, 18.048], [5.551, 2.55, 19.911], [1.986, 7.851, 22.063], [3.343, 8.731, 17.888], [0.318, 5.005, 14.66], [0.192, 0.938, 19.684], [8.993, 6.945, 20.256], [8.983, 9.515, 20.937], [1.818, 7.249, 17.962], [5.576, 1.754, 17.802], [1.739, 0.126, 12.921], [1.924, 1.441, 16.08], [2.402, 7.178, 14.231], [3.027, 4.721, 10.748], [10.362, 7.488, 16.464], [0.552, 9.835, 14.137], [5.452, 1.07, 11.586], [6.254, 4.464, 16.141]]}, "structure_after_r2SCAN": {"cell_angstrom": [10.5, 10.5, 28.0], "elements": "Si O Si O O O O Si Si Si O Si Si O O O O O Si O O O Si Si O O Si O O Si Si O Si O O O O O Si O O Si O O O O O Si Si O O O O Si Si O O O O O O Si Si O O O O Si O Si O O O Hf Hf O Hf Hf O Hf Hf O O O O O O O O O Hf Hf Hf O O O O O O O Hf Hf Hf Hf O O O O Hf O O O Hf O O Hf O O O O O Hf O O O O O Hf O O O O Hf O Hf Hf Hf Hf O O O O O Hf O O Al Al O O Mg Mg O", "tags": "111110010000110110011101010101100001001110000101001011000001110010111011222111211211211111222111121211121212111112122212112122121112111112111221111111111", "positions_angstrom": [[6.64, 5.547, 9.813], [8.007, 8.554, 11.064], [1.4, 4.15, 10.735], [3.994, 9.742, 11.575], [5.865, 8.019, 12.393], [4.228, 0.771, 6.164], [3.615, 0.023, 8.518], [0.755, 6.821, 10.107], [8.544, 1.323, 6.28], [1.654, 8.799, 6.784], [7.317, 7.693, 6.261], [6.32, 3.353, 6.316], [6.492, 5.756, 15.794], [7.014, 3.97, 9.741], [10.498, 6.438, 8.705], [9.376, 2.051, 11.962], [5.053, 2.198, 10.142], [3.289, 8.769, 6.615], [4.272, 9.977, 7.134], [7.264, 6.1, 11.186], [9.598, 9.862, 12.651], [5.675, 3.685, 12.307], [1.027, 1.058, 5.995], [6.388, 2.48, 9.376], [3.034, 5.487, 8.181], [7.242, 1.005, 9.782], [7.544, 6.204, 6.904], [2.394, 7.05, 10.048], [8.376, 9.32, 8.144], [4.584, 8.872, 12.889], [6.444, 0.388, 14.315], [3.107, 3.1, 7.29], [0.102, 6.146, 7.125], [7.594, 2.522, 5.731], [7.888, 10.376, 5.864], [5.134, 10.115, 13.796], [9.104, 5.886, 6.597], [1.35, 9.315, 8.326], [2.686, 0.352, 11.751], [9.664, 10.346, 10.119], [0.147, 8.063, 10.904], [2.081, 4.222, 7.825], [1.308, 1.248, 7.601], [0.946, 4.78, 6.818], [2.177, 1.953, 5.217], [3.615, 1.628, 12.163], [8.712, 1.345, 7.924], [7.359, 7.434, 12.109], [7.343, 9.203, 6.864], [6.665, 4.953, 6.323], [8.399, 7.269, 13.311], [1.139, 9.95, 5.737], [3.484, 8.056, 13.657], [3.471, 5.875, 9.69], [8.544, 0.18, 9.048], [5.803, 9.532, 7.256], [6.145, 2.661, 7.794], [0.892, 7.412, 6.476], [7.179, 6.339, 8.482], [1.357, 3.241, 12.046], [1.307, 3.676, 9.185], [9.499, 9.133, 11.186], [2.012, 0.276, 8.712], [4.918, 3.121, 5.479], [0.511, 5.474, 10.993], [10.025, 1.533, 5.635], [1.938, 0.606, 10.293], [8.89, 0.851, 12.885], [6.155, 1.934, 14.691], [3.613, 2.255, 5.99], [5.044, 5.994, 9.857], [7.135, -0.298, 15.559], [1.848, 9.108, 20.85], [8.854, 7.437, 21.98], [0.115, 5.0, 20.372], [6.317, 5.685, 14.174], [8.869, 2.089, 19.758], [6.781, 3.813, 13.895], [8.864, 4.011, 20.877], [5.065, 7.188, 18.235], [3.854, -0.245, 17.715], [7.105, 6.192, 22.108], [7.13, 3.123, 19.302], [7.088, 0.575, 19.586], [5.352, 1.045, 21.554], [3.943, 3.276, 14.456], [8.889, 1.103, 17.775], [1.314, 2.452, 14.994], [0.727, 7.466, 13.892], [3.671, 0.501, 19.54], [3.595, -0.291, 21.387], [7.096, -0.291, 21.399], [5.352, 7.445, 21.974], [5.603, 9.192, 17.947], [3.631, 3.017, 19.425], [2.35, 6.279, 15.911], [3.536, 5.837, 18.472], [3.607, 8.631, 22.69], [7.252, 0.552, 12.848], [8.855, 1.041, 21.57], [-0.072, 10.132, 17.743], [10.34, 3.009, 13.591], [4.766, 2.608, 16.225], [3.615, 5.004, 20.37], [0.455, 8.375, 18.458], [1.854, 1.045, 21.552], [8.052, 6.16, 16.095], [1.843, 6.538, 20.173], [9.666, 6.333, 14.642], [3.587, 0.792, 15.965], [0.743, -0.315, 15.842], [8.689, 4.204, 13.736], [1.842, 2.093, 19.762], [5.365, 4.018, 20.867], [3.187, 3.514, 16.881], [0.094, -0.293, 21.397], [5.345, 6.537, 20.168], [3.604, 6.19, 22.111], [1.762, 0.948, 17.785], [0.1, 8.627, 22.699], [2.845, 5.28, 13.486], [7.23, -0.062, 17.568], [7.094, 8.63, 22.699], [0.085, 5.627, 18.424], [1.864, 4.015, 20.869], [0.105, 6.186, 22.117], [5.392, 6.736, 16.374], [7.12, 5.001, 20.37], [0.118, 3.046, 19.337], [7.051, 6.095, 18.484], [9.352, 1.367, 14.34], [5.353, 9.11, 20.838], [3.753, 3.596, 12.504], [8.543, 8.941, 17.748], [2.322, 4.312, 15.296], [8.958, 6.922, 17.963], [5.413, 2.144, 19.837], [1.851, 7.44, 21.979], [3.205, 8.372, 17.84], [0.408, 4.749, 14.619], [0.079, 0.531, 19.594], [8.857, 6.534, 20.172], [8.848, 9.104, 20.853], [1.686, 6.886, 17.876], [5.463, 1.368, 17.715], [1.713, -0.048, 12.9], [1.821, 1.092, 15.971], [2.362, 6.862, 14.17], [3.028, 4.646, 10.73], [10.301, 7.076, 16.384], [0.61, 9.422, 14.025], [5.445, 0.851, 11.424], [6.233, 4.123, 16.061]]}, "run_times": ["melt and quench of 2 cells with the learned potential PET-MAD, 64 runs (153 atoms): 1,910 to 5,342 s each on 4 vCPUs (AMD EPYC, Intel Xeon).", "r²SCAN relaxation, 128 runs (153 atoms): 105 to 599 s each on 16 vCPUs (AMD EPYC, Intel Xeon).", "HSE06 single point, 3 runs (153 atoms): 315 to 392 s each on 16 vCPUs (AMD EPYC)."]}